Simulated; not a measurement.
{"formula": "TiPt9Al2", "space_group": "P4/mmm", "property": "relaxed structure and formation energy", "method": {"name": "r²SCAN", "program": "our DFT code", "known_error": "On alloys and other crystals with few anions or none in our tests, it missed measured formation enthalpies by 0.05 eV per atom and volumes by 1.5% on average. Its competing phases and elements may have used any of our builds. Put on one zero, their energies agreed within 0.13 meV per atom in nine of ten, but about one magnetic run in fifty ended in another state."}, "notes": ["A learned potential took the relaxation's first steps, and DFT finished it. No distortion of lower symmetry was looked for, except any that an order of spins or orbitals brings, so the crystal may be unstable against one.", "The values with spin–orbit coupling rest on a further run, with no atom moved. All the others leave it out. In our tests on six compounds, our DFT code and VASP differed by 0.01 eV per atom on average in the coupling's effect on the formation energy.", "The hull is built from a list of measured and predicted phases of these elements, in the same method. Most of those were relaxed by a learned potential and then loosely by DFT, which in a few left the potential's cell as it was.", "In our tests the cohesive energies of 22 transition metals missed by 0.4 eV per atom on average, and a compound carries its elements' errors in proportion.", "The states at the Fermi level are averaged over about 0.1 eV.", "A label such as Pt1 counts that element's sites, in the structure's order.", "The formation energy is relative to ω-Ti (lower in r²SCAN than its usual form), fcc Pt and fcc Al.", "Our list of phases has no other structure of this formula, so none was compared."], "values": {"formation_energy_eV_per_atom": -0.812, "energy_above_hull_meV_per_atom": 0, "cohesive_energy_eV_per_atom": 6.06, "band_gap_eV": 0.0, "states_at_fermi_level_per_eV_per_atom": 0.54, "unenhanced_sommerfeld_coefficient_mJ_per_K2_per_mol_of_atoms": 1.27, "density_g_per_cm3": 17.34, "volume_Å3_per_atom": 14.82, "magnetic_order": "none", "formation_energy_with_spin_orbit_eV_per_atom": -0.787, "band_gap_with_spin_orbit_eV": 0.0, "states_at_fermi_level_with_spin_orbit_per_eV_per_atom": 0.52, "dimensions_of_bonding": 3, "is_polar": false, "nearest_neighbours_Å": {"Pt–Al": 2.72, "Pt–Pt": 2.75, "Ti–Pt": 2.75}, "neighbours": {"Ti": "12 Pt (8 at 2.75 and 4 at 2.76 Å) [cuboctahedron]", "Pt1": "8 Pt at 2.75 Å and 4 Ti at 2.76 Å [cuboctahedron]", "Pt2": "4 Al at 2.72 Å and 8 Pt at 2.76 Å [cuboctahedron]", "Pt3": "8 Pt at 2.76 Å and 4 Al at 2.76 Å [cuboctahedron]", "Pt4": "2 Ti at 2.75 Å, 8 Pt (2 at 2.75 and 6 at 2.76 Å) and 2 Al at 2.80 Å [cuboctahedron]", "Al": "12 Pt (4 at 2.72, 4 at 2.76 and 4 at 2.80 Å) [cuboctahedron]"}, "shortest_distances_of_other_pairs_Å": {"Al–Al": 3.8, "Ti–Ti": 3.9, "Ti–Al": 3.94}, "lowest_mixture_of_other_formulas": [{"formula": "TiPt6Al", "space_group": "P4/mmm", "share_of_atoms": 0.667, "formation_energy_eV_per_atom": -0.849, "structure_is_by_analogy": true}, {"formula": "Pt3Al", "space_group": "P4/mbm", "share_of_atoms": 0.333, "formation_energy_eV_per_atom": -0.736, "structure_is_from": "the Materials Project"}], "energy_above_that_mixture_meV_per_atom": 0}, "structure": {"cell": {"a": 3.902, "c": 11.681}, "sites": [["Ti", "1a", 0, 0, 0], ["Pt", "1c", 0.5, 0.5, 0], ["Pt", "2e", 0, 0.5, 0.5], ["Pt", "2h", 0.5, 0.5, 0.3333], ["Pt", "4i", 0, 0.5, 0.1658], ["Al", "2g", 0, 0, 0.3374]], "relaxed_in": "r²SCAN", "before_relaxation": {"source": "a calculated one from the Alexandria database", "space_group": "P4/mmm", "cell": {"a": 3.933, "c": 11.762}, "sites": [["Ti", "1a", 0, 0, 0], ["Pt", "1c", 0.5, 0.5, 0], ["Pt", "2e", 0, 0.5, 0.5], ["Pt", "2h", 0.5, 0.5, 0.3333], ["Pt", "4i", 0, 0.5, 0.1656], ["Al", "2g", 0, 0, 0.337]]}}, "notes_on_the_results": {"notes": ["The relaxed crystal is itself among the listed phases, one from Alexandria.", "No lower state came from starting with parallel spins."]}, "run_times": {"relaxation_and_ground_state": ["The learned potential PET-MAD, first guess at the structure, which DFT may not use (12 atoms): 11 s on 4 vCPUs (AMD EPYC).", "Our DFT code, r²SCAN single point, 5 runs (12 atoms): from 11 s (243 k-points, light settings) to 21 s (486 k-points) on 4 vCPUs (AMD EPYC), summing to 89 s.", "Our DFT code, r²SCAN relaxation, 2 runs (12 atoms): 7 s (200 k-points, 5 steps) and 9 s (486 k-points, 4 steps) on 16 vCPUs (AMD EPYC).", "Our DFT code, r²SCAN single point with band energies (12 atoms, 256 k-points, bands at 126 k-points): 12 s on 16 vCPUs (AMD EPYC).", "Our DFT code, r²SCAN single point with density of states (12 atoms, 128 k-points, 1,024-point k-mesh for the density of states): 21 s on 4 vCPUs (AMD EPYC).", "Our DFT code, r²SCAN+SOC single point with density of states (12 atoms, 128 k-points, 1,024-point k-mesh for the density of states): 23 s on 16 vCPUs (AMD EPYC).", "Together these used 22 vCPU-minutes."]}}